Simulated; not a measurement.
{"material": "Cu₃Au(111) on TiO₂(101) (anatase structure)", "family": "metal films on oxides and halides", "design": {"metal": "Cu3Au(111)", "substrate": "anatase(101)"}, "interface": "Cu₃Au(111) on TiO₂(101) (anatase structure)", "metal_structure": "L1₂", "model": "A clean film on a clean face, at 0 K. It is strained to a common cell with at least six of its atoms to a layer, and never to a smaller one or a multiple of that, even where the two lattices match, so it usually meets the face at many different sites. The work of adhesion is the work to part them, or twice the metal's surface energy if that is less. The contact angle follows from it by the Young–Dupré equation.", "method": "r²SCAN+rVV10 with PAW at 450 eV, in the DFT code. The learned potential PET-MAD searched for the face's reconstruction and the film's placing, and DFT relaxed the lowest that it found, with the ceramic's lower half held and the film's outer layers rigid. There is no dipole correction. Each material's crystal and surface energy, and an insulator's band edges, were calculated once beforehand, and aren't among this design's timed runs.", "check_against_measurements": {"summary": "The work of adhesion was compared with published wetting, mostly read at second hand (Harding 1970, Ogino 1973, Li 1992, Gladkikh 2015, and others). Nearly all is of liquid drops, whose works were divided by 0.78, the median ratio of the liquids' measured tensions to the calculated surface energies. On 46 pairs, changes were 0.73 J/m² off, against 0.84 for predicting none, but changes of substrate alone were no better than predicting none, and Fe, Co and Ni on silica came out about 1 J/m² too low. So the least change is supported only for a change of metal. A single contact angle, fitted to all pairs, does better, at 0.60. Pairs that reacted in the laboratory were left out, though some are allowed here, such as Ti on MgO. The angle was not scored, and the height and the barrier are unchecked. Three pairs that were found later, on Y₂O₃ and BaTiO₃, were missed by 0.4 to 0.6 J/m², and leave those figures nearly as they are. Only 16 of the listed crystals were compared, so the rest are unchecked, as are films of Sb, Bi and compounds.", "properties": {"work of adhesion": {"bar": "missed, with an error in a change of 0.73 J/m² where at most 0.45 was allowed, and 73% of signs right where 80% were needed", "least_change_taken_as_resolved": "0.8 J/m²"}}, "failed": {"a work of adhesion's change between two substrates": "an error in a change of 0.68 J/m², against a bar of 0.45 and 0.60 for predicting no change"}}, "warnings": ["A barrier below about 1 eV may be no barrier at all, since r²SCAN's Fermi level stops near its own conduction edge, which lies up to 0.8 eV below HSE06's.", "There is no Hubbard U, and no spin unless the metal is a magnet, so electrons that pass to the oxide's cations are poorly described.", "The film is perfectly ordered, and none of its elements is let gather at a face. Its contact angle is only formal."], "work_of_adhesion_J_per_m2": 0.68, "work_to_part_J_per_m2": 0.68, "work_to_part_before_sides_relax_J_per_m2": 0.88, "work_to_part_by_PET_MAD_J_per_m2": 0.38, "given_back_as_sides_relax_J_per_m2": {"film": 0.06, "ceramic": 0.14}, "contact_angle_degrees": 126, "metal_surface_energy_J_per_m2": 1.63, "ceramic_surface_energy_mean_of_both_faces_J_per_m2": 0.91, "first_layer_above_highest_ceramic_atom_angstrom": 2.07, "first_layer_to_nearest_ceramic_atom": {"Au–O": {"least_angstrom": 2.44, "mean_angstrom": 2.72, "film_atoms": 4, "film_atoms_near_the_least": 2, "near_means_within_angstrom": 0.35}, "Au–Ti": {"least_angstrom": 2.93, "mean_angstrom": 3.45, "film_atoms": 4, "film_atoms_near_the_least": 1, "near_means_within_angstrom": 0.35}, "Cu–O": {"least_angstrom": 2.01, "mean_angstrom": 2.7, "film_atoms": 12, "film_atoms_near_the_least": 4, "near_means_within_angstrom": 0.35}, "Cu–Ti": {"least_angstrom": 3.12, "mean_angstrom": 3.4, "film_atoms": 12, "film_atoms_near_the_least": 8, "near_means_within_angstrom": 0.35}}, "in_the_top_angstrom_of_a_cell_of_the_bare_face": "2 O and 1 Ti", "area_angstrom2": 96.7, "film_principal_strains": [0.037, -0.0249], "angle_as_laid_between_film_shortest_in_plane_bond_and_face_shortest_repeat_degrees": 28.5, "k_mesh": [3, 3, 1], "electron_barrier_with_HSE06_edges_eV": 0.21, "ceramic_HSE06_gap_on_its_mesh_eV": 3.67, "barrier_range_over_the_middle_atoms_eV": 0.24, "barrier_definition": "The bulk's HSE06 conduction edge, lined up on the electrostatic potential at the slab's middle atoms, less the slab's r²SCAN+rVV10 Fermi level. The range is the span of those atoms' line-ups. That span is between single sites of a thin, relaxed slab, and isn't the mean's error. In 173 test designs the innermost atoms alone moved the mean by at most about 0.25 eV.", "bulk_HSE06_and_r2SCAN_edges_seconds_on_16_CPUs": 140, "crystals": ["Cu₃Au is indexed in Pm-3m, with a = 3.716 Å, as DFT relaxed it. It started from the Crystallography Open Database's entry 9013496, which PET-MAD relaxed first."], "structure_relaxed_by_PET_MAD": {"cell_angstrom": [[-9.616, 3.543, 0.0], [-8.071, -7.086, 0.0], [0.0, 0.0, 28.854]], "elements": ["O", "O", "O", "O", "O", "Ti", "Ti", "Ti", "Ti", "Ti", "O", "O", "O", "O", "O", "O", "O", "O", "O", "O", "Ti", "Ti", "Ti", "Ti", "Ti", "O", "O", "O", "O", "O", "O", "O", "O", "O", "O", "Ti", "Ti", "Ti", "Ti", "Ti", "O", "O", "O", "O", "O", "O", "O", "O", "O", "O", "Ti", "Ti", "Ti", "Ti", "Ti", "O", "O", "O", "O", "O", "O", "O", "O", "O", "O", "Ti", "Ti", "Ti", "Ti", "Ti", "O", "O", "O", "O", "O", "O", "O", "O", "O", "O", "Ti", "Ti", "Ti", "Ti", "Ti", "O", "O", "O", "O", "O", "Cu", "Cu", "Cu", "Cu", "Cu", "Cu", "Cu", "Cu", "Cu", "Cu", "Cu", "Cu", "Au", "Au", "Au", "Au", "Cu", "Cu", "Cu", "Cu", "Cu", "Cu", "Cu", "Cu", "Cu", "Cu", "Cu", "Cu", "Au", "Au", "Au", "Au", "Cu", "Cu", "Cu", "Cu", "Cu", "Cu", "Cu", "Cu", "Cu", "Cu", "Cu", "Cu", "Au", "Au", "Au", "Au", "Cu", "Cu", "Cu", "Cu", "Cu", "Cu", "Cu", "Cu", "Cu", "Cu", "Cu", "Cu", "Au", "Au", "Au", "Au"], "positions_angstrom": [[-6.762, -1.533, 5.5], [-12.223, -1.533, 5.5], [-8.068, -5.076, 5.5], [-5.457, 2.01, 5.5], [-10.918, 2.01, 5.5], [-8.272, -0.976, 6.312], [-13.733, -0.976, 6.312], [-9.578, -4.518, 6.312], [-15.038, -4.518, 6.312], [-2.812, -0.976, 6.312], [-9.415, -2.567, 6.119], [-14.875, -2.567, 6.119], [-10.72, -6.11, 6.119], [-8.109, 0.976, 6.119], [-3.954, -2.567, 6.119], [-10.113, -0.298, 6.902], [-5.957, -3.84, 6.902], [-11.418, -3.84, 6.902], [-16.879, -3.84, 6.902], [-4.652, -0.298, 6.902], [-11.112, -1.941, 6.95], [-6.956, -5.484, 6.95], [-12.417, -5.484, 6.95], [-9.806, 1.602, 6.95], [-5.651, -1.941, 6.95], [-7.429, -1.286, 7.853], [-12.89, -1.286, 7.853], [-8.734, -4.829, 7.853], [-14.195, -4.829, 7.853], [-1.968, -1.286, 7.853], [-10.782, -2.063, 8.957], [-6.627, -5.606, 8.957], [-4.016, 1.48, 8.957], [-9.477, 1.48, 8.957], [-5.321, -2.063, 8.957], [-7.006, -1.443, 9.723], [-12.467, -1.443, 9.723], [-8.311, -4.986, 9.723], [-5.701, 2.1, 9.723], [-11.161, 2.1, 9.723], [-8.007, -3.086, 9.87], [-13.468, -3.086, 9.87], [-1.241, 0.457, 9.87], [-6.702, 0.457, 9.87], [-12.162, 0.457, 9.87], [-8.752, -0.799, 10.441], [-14.215, -0.794, 10.419], [-10.064, -4.341, 10.406], [-7.45, 2.744, 10.418], [-3.294, -0.796, 10.428], [-9.787, -2.433, 10.488], [-15.245, -2.43, 10.481], [-3.021, 1.114, 10.489], [-8.478, 1.113, 10.495], [-4.326, -2.428, 10.49], [-11.436, -1.821, 11.35], [-7.28, -5.368, 11.343], [-12.745, -5.366, 11.36], [-10.131, 1.722, 11.335], [-5.978, -1.819, 11.349], [-9.36, -2.645, 12.447], [-14.787, -2.594, 12.424], [-10.64, -6.108, 12.45], [-8.033, 0.973, 12.474], [-3.889, -2.579, 12.455], [-11.077, -1.933, 13.302], [-6.926, -5.499, 13.294], [-12.389, -5.498, 13.314], [-9.809, 1.599, 13.281], [-5.643, -1.952, 13.305], [-10.81, -0.037, 13.362], [-6.63, -3.601, 13.381], [-12.049, -3.599, 13.43], [-17.56, -3.581, 13.378], [-5.32, -0.048, 13.435], [-7.344, -1.316, 14.075], [-12.798, -1.321, 14.107], [-8.642, -4.852, 14.163], [-14.091, -4.86, 14.149], [-1.912, -1.304, 14.073], [-8.445, -2.922, 13.959], [-13.895, -2.924, 13.938], [-1.672, 0.63, 13.956], [-7.155, 0.633, 14.01], [-12.622, 0.623, 13.97], [-9.922, -2.186, 14.828], [-15.453, -2.404, 14.786], [-11.284, -5.899, 14.846], [-8.783, 1.205, 14.824], [-4.588, -2.435, 14.845], [-14.137, 0.415, 16.798], [-18.101, -3.254, 17.025], [-18.989, 2.026, 16.786], [-22.984, -1.457, 16.925], [-13.723, -2.218, 17.016], [-17.618, -5.821, 16.744], [-18.544, -0.521, 16.961], [-22.458, -4.013, 17.0], [-11.824, -0.572, 17.011], [-15.755, -4.077, 16.998], [-16.65, 1.186, 17.026], [-20.55, -2.339, 16.834], [-16.15, -1.388, 16.953], [-20.058, -5.018, 16.922], [-21.021, 0.302, 16.945], [-24.87, -3.281, 16.936], [-17.003, -0.231, 19.096], [-21.02, -3.753, 19.055], [-12.173, -1.984, 19.11], [-16.236, -5.517, 19.043], [-16.619, -2.848, 19.093], [-12.584, 0.69, 19.066], [-21.442, -1.126, 19.048], [-17.406, 2.452, 19.086], [-14.58, -1.049, 19.053], [-18.617, -4.651, 19.072], [-19.404, 0.699, 19.037], [-23.445, -2.86, 19.088], [-19.051, -1.974, 19.067], [-14.985, 1.57, 19.06], [-14.216, -3.742, 19.086], [-10.151, -0.184, 18.977], [-15.116, -2.514, 21.209], [-19.151, -6.057, 21.209], [-19.924, -0.743, 21.209], [-23.96, -4.286, 21.209], [-15.502, 0.143, 21.209], [-19.538, -3.4, 21.209], [-20.31, 1.914, 21.209], [-24.346, -1.629, 21.209], [-17.52, -1.629, 21.209], [-21.556, -5.171, 21.209], [-22.328, 0.143, 21.209], [-26.364, -3.4, 21.209], [-13.098, -0.743, 21.209], [-17.134, -4.286, 21.209], [-17.906, 1.029, 21.209], [-21.942, -2.514, 21.209], [-14.028, 0.438, 23.354], [-18.064, -3.105, 23.354], [-18.836, 2.21, 23.354], [-22.872, -1.333, 23.354], [-13.642, -2.219, 23.354], [-17.678, -5.762, 23.354], [-18.45, -0.448, 23.354], [-22.486, -3.99, 23.354], [-11.624, -0.448, 23.354], [-15.66, -3.99, 23.354], [-16.432, 1.324, 23.354], [-20.468, -2.219, 23.354], [-16.046, -1.333, 23.354], [-20.082, -4.876, 23.354], [-20.854, 0.438, 23.354], [-24.89, -3.105, 23.354]]}, "structure_relaxed_by_DFT": {"cell_angstrom": [[-9.616, 3.543, 0.0], [-8.071, -7.086, 0.0], [0.0, 0.0, 28.854]], "elements": ["O", "O", "O", "O", "O", "Ti", "Ti", "Ti", "Ti", "Ti", "O", "O", "O", "O", "O", "O", "O", "O", "O", "O", "Ti", "Ti", "Ti", "Ti", "Ti", "O", "O", "O", "O", "O", "O", "O", "O", "O", "O", "Ti", "Ti", "Ti", "Ti", "Ti", "O", "O", "O", "O", "O", "O", "O", "O", "O", "O", "Ti", "Ti", "Ti", "Ti", "Ti", "O", "O", "O", "O", "O", "O", "O", "O", "O", "O", "Ti", "Ti", "Ti", "Ti", "Ti", "O", "O", "O", "O", "O", "O", "O", "O", "O", "O", "Ti", "Ti", "Ti", "Ti", "Ti", "O", "O", "O", "O", "O", "Cu", "Cu", "Cu", "Cu", "Cu", "Cu", "Cu", "Cu", "Cu", "Cu", "Cu", "Cu", "Au", "Au", "Au", "Au", "Cu", "Cu", "Cu", "Cu", "Cu", "Cu", "Cu", "Cu", "Cu", "Cu", "Cu", "Cu", "Au", "Au", "Au", "Au", "Cu", "Cu", "Cu", "Cu", "Cu", "Cu", "Cu", "Cu", "Cu", "Cu", "Cu", "Cu", "Au", "Au", "Au", "Au", "Cu", "Cu", "Cu", "Cu", "Cu", "Cu", "Cu", "Cu", "Cu", "Cu", "Cu", "Cu", "Au", "Au", "Au", "Au"], "positions_angstrom": [[-6.762, -1.533, 5.5], [-12.223, -1.533, 5.5], [-8.068, -5.076, 5.5], [-5.457, 2.01, 5.5], [-10.918, 2.01, 5.5], [-8.272, -0.976, 6.312], [-13.733, -0.976, 6.312], [-9.578, -4.518, 6.312], [-15.038, -4.518, 6.312], [-2.812, -0.976, 6.312], [-9.415, -2.567, 6.119], [-14.875, -2.567, 6.119], [-10.72, -6.11, 6.119], [-8.109, 0.976, 6.119], [-3.954, -2.567, 6.119], [-10.113, -0.298, 6.902], [-5.957, -3.84, 6.902], [-11.418, -3.84, 6.902], [-16.879, -3.84, 6.902], [-4.652, -0.298, 6.902], [-11.112, -1.941, 6.95], [-6.956, -5.484, 6.95], [-12.417, -5.484, 6.95], [-9.806, 1.602, 6.95], [-5.651, -1.941, 6.95], [-7.429, -1.286, 7.853], [-12.89, -1.286, 7.853], [-8.734, -4.829, 7.853], [-14.195, -4.829, 7.853], [-1.968, -1.286, 7.853], [-10.782, -2.063, 8.957], [-6.627, -5.606, 8.957], [-4.016, 1.48, 8.957], [-9.477, 1.48, 8.957], [-5.321, -2.063, 8.957], [-7.006, -1.443, 9.723], [-12.467, -1.443, 9.723], [-8.311, -4.986, 9.723], [-5.701, 2.1, 9.723], [-11.161, 2.1, 9.723], [-8.007, -3.086, 9.87], [-13.468, -3.086, 9.87], [-1.241, 0.457, 9.87], [-6.702, 0.457, 9.87], [-12.162, 0.457, 9.87], [-8.756, -0.799, 10.44], [-14.218, -0.793, 10.419], [-10.067, -4.34, 10.406], [-7.453, 2.746, 10.412], [-3.299, -0.794, 10.423], [-9.783, -2.434, 10.505], [-15.241, -2.432, 10.494], [-3.018, 1.113, 10.504], [-8.474, 1.113, 10.514], [-4.321, -2.429, 10.506], [-11.443, -1.813, 11.345], [-7.287, -5.363, 11.34], [-12.754, -5.357, 11.353], [-10.139, 1.733, 11.33], [-5.985, -1.812, 11.344], [-9.375, -2.635, 12.455], [-14.802, -2.592, 12.427], [-10.66, -6.103, 12.453], [-8.048, 0.988, 12.474], [-3.904, -2.566, 12.459], [-11.09, -1.91, 13.287], [-6.942, -5.482, 13.282], [-12.398, -5.479, 13.3], [-9.819, 1.613, 13.273], [-5.659, -1.934, 13.288], [-10.835, -0.018, 13.363], [-6.656, -3.584, 13.386], [-12.076, -3.581, 13.429], [-17.577, -3.568, 13.396], [-5.344, -0.03, 13.439], [-7.361, -1.304, 14.072], [-12.812, -1.305, 14.107], [-8.66, -4.842, 14.156], [-14.105, -4.844, 14.154], [-1.929, -1.291, 14.076], [-8.461, -2.907, 13.98], [-13.91, -2.911, 13.946], [-1.692, 0.641, 13.97], [-7.166, 0.645, 14.023], [-12.643, 0.637, 13.99], [-9.949, -2.172, 14.823], [-15.463, -2.362, 14.778], [-11.301, -5.883, 14.842], [-8.802, 1.204, 14.815], [-4.611, -2.41, 14.839], [-14.111, 0.408, 16.772], [-18.078, -3.266, 17.003], [-18.969, 2.024, 16.769], [-22.958, -1.478, 16.936], [-13.694, -2.217, 17.01], [-17.61, -5.836, 16.738], [-18.517, -0.513, 16.955], [-22.45, -4.015, 16.956], [-11.801, -0.579, 16.977], [-15.744, -4.097, 16.988], [-16.627, 1.178, 16.977], [-20.535, -2.346, 16.815], [-16.125, -1.399, 16.916], [-20.051, -5.021, 16.894], [-20.999, 0.29, 16.919], [-24.864, -3.281, 16.927], [-17.003, -0.229, 19.048], [-21.023, -3.758, 19.013], [-12.178, -1.981, 19.066], [-16.234, -5.533, 19.025], [-16.62, -2.843, 19.05], [-12.592, 0.685, 19.023], [-21.444, -1.122, 19.018], [-17.415, 2.433, 19.034], [-14.589, -1.047, 19.017], [-18.614, -4.653, 19.034], [-19.414, 0.691, 19.014], [-23.443, -2.864, 19.056], [-19.056, -1.98, 19.017], [-14.99, 1.57, 19.007], [-14.223, -3.739, 19.046], [-10.157, -0.192, 18.945], [-15.127, -2.519, 21.142], [-19.162, -6.062, 21.142], [-19.935, -0.747, 21.142], [-23.97, -4.29, 21.142], [-15.513, 0.139, 21.142], [-19.549, -3.404, 21.142], [-20.321, 1.91, 21.142], [-24.357, -1.633, 21.142], [-17.531, -1.633, 21.142], [-21.566, -5.176, 21.142], [-22.339, 0.139, 21.142], [-26.375, -3.404, 21.142], [-13.109, -0.747, 21.142], [-17.144, -4.29, 21.142], [-17.917, 1.024, 21.142], [-21.953, -2.519, 21.142], [-14.039, 0.434, 23.288], [-18.075, -3.109, 23.288], [-18.847, 2.205, 23.288], [-22.883, -1.338, 23.288], [-13.653, -2.223, 23.288], [-17.688, -5.766, 23.288], [-18.461, -0.452, 23.288], [-22.496, -3.995, 23.288], [-11.635, -0.452, 23.288], [-15.67, -3.995, 23.288], [-16.443, 1.32, 23.288], [-20.479, -2.223, 23.288], [-16.057, -1.338, 23.288], [-20.092, -4.88, 23.288], [-20.865, 0.434, 23.288], [-24.901, -3.109, 23.288]]}, "run_times": ["search of a film's placings with PET-MAD (154 atoms): 118 s on 16 vCPUs (AMD EPYC).", "r²SCAN+rVV10 relaxation of a slab, 5 runs (64 to 154 atoms): 88 to 319 s each on 16 vCPUs (AMD EPYC).", "r²SCAN+rVV10 levels of a slab (154 atoms): 155 s on 16 vCPUs (AMD EPYC)."]}